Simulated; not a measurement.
{"formula": "GeS", "space_group": "Cmcm", "property": "relaxed structure and formation energy", "method": {"name": "r²SCAN+rVV10", "program": "dft", "known_error": "On layered crystals in our tests, it missed measured formation enthalpies by 0.08 eV per atom and volumes by 1.9% on average. Its competing phases and elements may have used any of our builds. Put on one zero, their energies agreed within 0.13 meV per atom in nine of ten, but about one magnetic run in fifty ended in another state."}, "notes": ["A learned potential took the relaxation's first steps, and DFT finished it. No distortion of lower symmetry was looked for, except any that an order of spins or orbitals brings, so the crystal may be unstable against one.", "The hull is built from a list of measured and predicted phases of these elements, in the same method. Most of those were relaxed by a learned potential and then loosely by DFT, which in a few left the potential's cell as it was.", "The formation energy is relative to diamond Ge and orthorhombic S₈.", "The relaxed crystal is itself among the listed phases, one from the Materials Project."], "caution": "Some of these results are doubtful; see the notes after them.", "structure": {"cell": {"a": 3.854, "b": 10.839, "c": 3.841}, "sites": [["Ge", "4c", 0, 0.1351, 0.25], ["S", "4c", 0, 0.3523, 0.25]], "relaxed_in": "r²SCAN+rVV10", "before_relaxation": {"source": "a calculated one from the Alexandria database", "space_group": "Cmcm", "cell": {"a": 3.884, "b": 11.184, "c": 3.888}, "sites": [["Ge", "4c", 0, 0.1398, 0.25], ["S", "4c", 0, 0.353, 0.25]]}}, "values": {"formation_energy_eV_per_atom": -0.211, "energy_above_hull_meV_per_atom": 88, "cohesive_energy_eV_per_atom": 3.78, "band_gap_eV": 0.51, "gap_is_direct": false, "least_direct_gap_eV": 1.17, "density_g_per_cm3": 4.33, "volume_Å3_per_atom": 20.05, "magnetic_order": "none", "dimensions_of_bonding": 2, "is_polar": false, "nearest_neighbours_Å": {"Ge–S": 2.35}, "neighbours": {"Ge": "5 S (1 at 2.35 and 4 at 2.72 Å)", "S": "5 Ge (1 at 2.35 and 4 at 2.72 Å)"}, "shortest_distances_of_other_pairs_Å": {"Ge–Ge": 3.5}, "lowest_mixture_of_other_formulas": [{"formula": "GeS2", "space_group": "I-42d", "share_of_atoms": 0.75, "formation_energy_eV_per_atom": -0.399, "structure_is_from": "the Materials Project"}, {"formula": "Ge", "share_of_atoms": 0.25}], "energy_above_that_mixture_meV_per_atom": 88}, "measured": ["Measured on GeS (Pnma): band gap 1.65 eV.", "Measured on GeS (phase not stated): band gap 1.65 eV (indirect, bulk).", "Measured on GeS (orthorhombic layered, Pnma): band gap 1.69 eV (80 K, optical absorption).", "Measured on GeS (Pnma): cohesive energy 715 kJ/mol (heats of formation).", "Measured on GeS (amorphous): density 3.31 g/cm³ (freshly precipitated powder).", "Measured on GeS (amorphous): density 3.31 g/cm³ (red-brown form, specific gravity).", "Measured on GeS (orthorhombic, Pnma): formation enthalpy -69 kJ/mol.", "Measured on GeS (Pnma): formation enthalpy -69 kJ/mol (298 K).", "Measured on GeS (Pnma): smallest direct gap 1.59 eV (single crystal, 295 K, photoreflectance).", "Measured on GeS (Pnma): smallest direct gap 1.6 eV (single crystal, room-temperature absorption).", "Measured on GeS (Pnma): volume 20.48 Å³/atom (diffraction).", "Measured on GeS (Pnma): volume 20.54 Å³/atom (diffraction)."], "notes_on_the_results": {"notes": ["With a gap as narrow as this crystal's, r²SCAN+rVV10 can put the wrong valley lowest, as it does in Ge.", "Through its 5 S, Ge shares edges with 8 Ge, and corners with 4 Ge (Ge–S–Ge 174°).", "The strongest bonds, judged by their lengths, form layers, and the shortest contact between those is Ge–Ge at 3.50 Å.", "Another structure of this formula, a measured one (COD 2107064) in space group Pnma, lies 68 meV per atom below the crystal. That structure has a formation energy of −0.280 eV per atom and 21.1 Å³ per atom, and is listed with 8 atoms in its primitive cell. On its own mesh of k-points, that structure's gap is 1.3 eV in r²SCAN+rVV10.", "No moments survive from a start with parallel spins.", "The band gap is indirect, from a point near k = (0, 1, 0.34) to the zone-boundary point k = (0, 1, 0). The least direct gap lies at a point near k = (0, 0.97, 0.34). Here k is in the reciprocal axes of the conventional cell.", "At its size, the gap in r²SCAN+rVV10 is typically 20 to 40% too narrow, by our tests, and can be under half the real one."]}, "run_times": {"relaxation_and_ground_state": ["The learned potential PET-MAD, first guess at the structure, which DFT may not use (4 atoms): 9 s on 4 vCPUs (AMD EPYC).", "r²SCAN+rVV10 single point (4 atoms, 120 k-points, spin-polarised): 7 s on 4 vCPUs (AMD EPYC).", "r²SCAN+rVV10 relaxation, 2 runs (4 atoms): 13 s (216 k-points, 8 steps) and 16 s (480 k-points, 6 steps) on 4 vCPUs (AMD EPYC).", "r²SCAN+rVV10 single point with band energies, 5 runs (4 atoms, 256 k-points): from 5 s (bands at 32 k-points) to 12 s (bands at 263 k-points) on 4 vCPUs (AMD EPYC), summing to 35 s.", "Together these used 5.3 vCPU-minutes."]}}